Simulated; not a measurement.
{"formula": "VSe2", "space_group": "P-3m1", "property": "the elastic constants, and the bulk, shear and Young's moduli", "method": {"name": "small strains, starting from the crystal as relaxed in optB86b-vdW", "program": "VASP 6.6.1", "run_in": "optB86b-vdW", "as_run": ["VASP strained the relaxed crystal, in optB86b-vdW."], "by_quantity": ["bulk modulus: optB86b-vdW, Hill's mean"], "in_general": "The cell is strained slightly along each independent direction, its atoms are relaxed, and the elastic constants are read from the stresses, in the ground state's own method and magnetic order. The moduli are Hill's means for a dense polycrystal at 0 K. They say how a perfect crystal gives at first, and nothing of when it yields or breaks. Our DFT code, VASP or ABINIT gives the forces and stresses, and our own scripts fit the constants to them. Outside our DFT code they also relax the atoms, and they correct VASP's stress for its cutoff.", "caveats": ["The ground state's runs didn't search the filling of the open d or f shell, so a state of lower energy, perhaps with a gap, may have been missed."]}, "notes": ["VASP strained the relaxed crystal, in optB86b-vdW."], "caution": "Some of these results are doubtful; see the notes after them.", "structure": {"cell": {"a": 3.332, "c": 6.16}, "sites": [["V", "1a", 0, 0, 0], ["Se", "2d", "1/3", "2/3", 0.2551]], "relaxed_in": "optB86b-vdW", "starting_structure": "a calculated one from the Materials Project"}, "values": {"bulk_modulus_in_GPa": 41, "shear_modulus_in_GPa": 28, "Young's_modulus_in_GPa": 69}, "notes_on_the_results": {"notes": ["Elastic constants in GPa (atoms relaxed under strains of about 2%, x along a and y in the plane of a and b): C₁₁ = 129, C₁₂ = 21.6, C₁₃ = 19.4, C₃₃ = 41.7, C₄₄ = 16.7, C₁₄ = −6.6.", "A polycrystal, by Hill's mean: bulk modulus 41.0 GPa, shear modulus 28.2 GPa, Young's modulus 68.8 GPa, Poisson's ratio 0.22. The crystal is so anisotropic that the mean is only a rough guide, since Reuss's and Voigt's bounds put the shear modulus between 23.1 and 33.3 GPa."]}, "run_times": {"this_calculation": ["The learned potential PET-OMat, finite-difference Hessian to precondition DFT's relaxation, 5 runs (3 atoms): 9 to 10 s each on 4 vCPUs (Intel Xeon), summing to 47 s.", "VASP, optB86b-vdW relaxation in a fixed cell for the elastic constants, 5 runs (3 atoms, 5,808 k-points, spin-polarised): from 3.3 min (2 steps) to 27 min (3 steps) on 16 vCPUs (AMD EPYC), summing to 93 min.", "Together these used 25 vCPU-hours."]}}